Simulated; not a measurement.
{"formula": "CuAlSe2", "space_group": "P-4m2", "property": "Bader charges", "method": {"name": "r²SCAN+rVV10, with Bader's analysis of the density", "program": "our DFT code", "known_error": "In our tests on over 100 crystals, our DFT code's and VASP's mean charges of an element differed by 0.01 e in the median, and by about 0.3 e at most, in perchlorates, where our DFT code's match a calculation with all the electrons."}, "notes": ["A Bader charge is not an oxidation state: in a salt it's usually smaller, and in an alloy it also counts how the atoms share the space.", "Our own script averages the atoms' charges, and gives any maximum of the density on a bond between two like atoms of a non-metal or metalloid to those atoms.", "The remaining notes are on the crystal's structure and ground state.", "r²SCAN+rVV10 puts Cu's and Ag's filled d levels too high, so such a compound's gap is typically 0.6 to 1.1 eV too narrow, and can close."], "values": {"mean_charges_e": {"Cu": 0.2, "Al": 2.22, "Se": -1.21}, "mean_basin_volumes_Å3": {"Cu": 14.1, "Al": 5.8, "Se": 32.6}}, "structure": {"cell": {"a": 3.868, "c": 5.691}, "sites": [["Cu", "1a", 0, 0, 0], ["Al", "1b", 0.5, 0.5, 0], ["Se", "2g", 0, 0.5, 0.2667]], "relaxed_in": "r²SCAN+rVV10", "starting_structure": "a calculated one from the Alexandria database"}, "ground_state": {"method": "r²SCAN+rVV10", "program": "our DFT code", "energy_above_hull_meV_per_atom": 100, "magnetic_order": "none"}, "notes_on_the_results": {"notes": ["The remaining notes are on the crystal's structure and ground state.", "The crystal lies 100 meV per atom above another structure of this formula, a measured one (COD 1542202) in space group I-42d."]}, "run_times": {"this_property": ["Our DFT code, r²SCAN+rVV10 single point with Bader charges (4 atoms, 490 k-points): 10 s on 4 vCPUs (AMD EPYC)."]}}